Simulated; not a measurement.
{"formula": "Na3Pa2ZrTe6", "space_group": "C2/m", "property": "Bader charges", "method": {"name": "r²SCAN+rVV10, with Bader's analysis of the density", "program": "our DFT code", "known_error": "In our tests on over 100 crystals, our DFT code's and VASP's mean charges of an element differed by 0.01 e in the median, and by about 0.3 e at most, in perchlorates, where our DFT code's match a calculation with all the electrons."}, "notes": ["A Bader charge is not an oxidation state: in a salt it's usually smaller, and in an alloy it also counts how the atoms share the space.", "Our own script averages the atoms' charges, and gives any maximum of the density on a bond between two like atoms of a non-metal or metalloid to those atoms.", "Electrons between the atoms, as in an electride, count as an atom's unless the density has a maximum there.", "The values leave out spin–orbit coupling.", "The remaining notes are on the crystal's structure and ground state.", "Few compounds of Pa have been made, so a missing competing phase is likelier than usual.", "A partly filled 5f shell has several states in r²SCAN, and a calculation can end in one that is up to 0.1 eV per atom above the lowest, with another gap and another ranking of the magnetic orders. In our tests, r²SCAN's volumes for metals with moments on uranium, plutonium or americium ran from 6% too small to 15% too large.", "The ground state's moments on protactinium are the spins alone, without the orbital moments that spin–orbit coupling brings. The real moments on protactinium, and their order, may be quite different, and in many such metals they vanish.", "DFT can miss strong correlation in the 5f bands of protactinium, so the real states at the Fermi level may be quite different.", "r²SCAN+rVV10 can give a metal moments that are too large, or that the real one lacks, and can choose the wrong order."], "caution": "The crystal's structure or ground state is in some doubt; see the notes after the results.", "values": {"mean_charges_e": {"Na": 0.85, "Pa": 1.73, "Zr": 1.51, "Te": -1.25}, "mean_basin_volumes_Å3": {"Na": 9.9, "Pa": 23.9, "Zr": 17.7, "Te": 44.5}}, "structure": {"cell": {"a": 7.413, "b": 12.702, "c": 8.067, "beta": 107.54}, "sites": [["Na", "2a", 0, 0, 0], ["Na", "4g", 0, 0.328, 0], ["Pa", "4h", 0, 0.1624, 0.5], ["Zr", "2d", 0, 0.5, 0.5], ["Te", "4i", 0.2621, 0, 0.7433], ["Te", "8j", 0.2389, 0.3381, 0.737]], "relaxed_in": "r²SCAN+rVV10", "starting_structure": "a calculated one from the Alexandria database"}, "ground_state": {"method": "r²SCAN+rVV10", "program": "our DFT code", "energy_above_hull_meV_per_atom": 38, "magnetic_order": "antiferromagnetic", "kind_of_order_is_decided_in_this_method": false}, "notes_on_the_results": {"notes": ["The remaining notes are on the crystal's structure and ground state.", "The magnetic order is undecided, since the lowest states are too close to rank with confidence."]}, "run_times": {"this_property": ["Our DFT code, r²SCAN+rVV10 single point with Bader charges (24 atoms, 147 k-points, spin-polarised): 4.2 min on 16 vCPUs (Intel Xeon)."]}}